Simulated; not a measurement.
{"formula": "ScNbO4", "space_group": "Pnc2", "property": "point defect", "of": {"defect": "W on Nb's site"}, "method": {"name": "HSE06 supercell at one k-point, with the atoms held where r²SCAN left them after a search in PBEsol, and corrected for its size", "program": "VASP 6.6.1, with our DFT code for the band gap and the permittivities, and pydefect 0.10.1 for the correction"}, "notes": ["Charges from +1 to −3 were calculated, in a supercell of 96 atoms whose images lie 11.2 Å apart. There, at one mean-value k-point, away from Γ, VASP relaxed 19 defect structures with PBEsol, and then, with r²SCAN, the best at each charge that the defect held. A relaxation stops, often at its first step in the second functional, once it is predicted to gain under 4 meV more in the first or 8 meV in the second, and that gain is counted. One that runs out of steps may have up to 50 meV left. The size correction (after Kumagai and Oba) uses a static permittivity of 18 to 29 by axis.", "VASP then ran HSE06 on four of the defect's structures and on the perfect cell, with the atoms held. Those are the states that were stable in r²SCAN or might become so, with any other spin that lay lowest in PBEsol but that neither of the two could hold, and the hybrid hasn't tested any other charge. The valence-band top is the perfect cell's highest level, moved by r²SCAN's step from its k-point to the true top, and the gap of 4.9 eV is HSE06's by our DFT code.", "Each charge's spin was chosen at a k-point that splits degenerate levels, and in PBEsol unless another came close there, so a higher one may be the true one. Only the nearest neighbours are listed, so longer bonds may be left out.", "Spin–orbit coupling is left out, though it is strong in the 5d shell of W, so any level or spin that involves that shell is less sure.", "The remaining notes are on the crystal's structure and ground state.", "In a wide-gap oxide of Ti, V, Nb, Ta, Mo or W, the gap in r²SCAN is typically 0 to 15% below the measured edge of absorption, by our tests."], "caution": "Some of these results are doubtful; see the notes after them.", "structure": {"cell": {"a": 5.104, "b": 4.813, "c": 5.705}, "sites": [["Sc", "2a", 0, 0, 0], ["Nb", "2b", 0.5, 0, 0.3667], ["O", "4c", 0.189, 0.2115, 0.2853], ["O", "4c", 0.337, 0.7397, 0.5658]], "relaxed_in": "r²SCAN", "starting_structure": "a calculated one from the Alexandria database"}, "values": {"host_band_gap_eV": 4.92, "stable_charges": null, "transition_levels": [{"charges": "+1/0", "above_valence_band_eV": 3.69, "below_conduction_band_eV": 1.23}, {"charges": "0/-1", "above_valence_band_eV": 4.6, "below_conduction_band_eV": 0.32}, {"charges": "-1/-2", "above_valence_band_eV": null, "below_conduction_band_eV": null}]}, "ground_state": {"method": "r²SCAN", "program": "our DFT code", "energy_above_hull_meV_per_atom": 14, "magnetic_order": "none"}, "notes_on_the_results": {"notes": ["A carrier is widely spread in the hybrid. In so small a cell its exchange with itself and the size correction then make its level too deep, so that isn't settled.", "As the Fermi level rises through the gap, the defect's charge seems to go from +1 to 0, then −1, then −2. (+1/0) lies 3.69 eV above the valence-band top and 1.23 eV below the conduction-band bottom. (0/−1) lies 4.60 eV above the valence-band top and 0.32 eV below the conduction-band bottom. (−1/−2) isn't settled, and came out 4.63 eV above the valence-band top and 0.29 eV below the conduction-band bottom.", "Counting from the valence-band top, the study from r²SCAN's energies, in the same gap, has (+1/0) at 3.81 eV; (0/−1) at 4.36 eV. Not all of that study's levels are settled.", "At a charge of +1, it has 6 O at 1.82 to 2.13 Å, where Nb had 6 O at 1.88 to 2.23 Å. At a charge of 0, with one unpaired electron and 78% of the atoms' spin on one W, it has 6 O at 1.88 to 2.12 Å, where Nb had 6 O at 1.88 to 2.23 Å. At a charge of −1, with two unpaired electrons and 59% of the atoms' spin on one W, it has 6 O at 1.92 to 2.11 Å, where Nb had 6 O at 1.88 to 2.23 Å. At a charge of −2, with one unpaired electron and 53% of the atoms' spin on one W, it has 6 O at 1.93 to 2.09 Å, where Nb had 6 O at 1.88 to 2.23 Å.", "At a charge of −1, HSE06 leaves a force of 0.7 eV/Å, net of any in the perfect cell, on an atom, so that state might gain up to some tenths of an eV by relaxing. At a charge of −2 a carrier has a wide orbital, which in so small a cell gains up to 0.12 eV too much by exchange with itself, so it may be bound that much less.", "Where W has a partly filled d or f shell, its levels are less sure, since its structures and spins come from semilocal functionals, and a hybrid too can misplace such a shell. That near the conduction-band bottom, and at so high a charge, (−1/−2) may not lie in the gap at all, given the error of the correction for the cell's size.", "In r²SCAN another spin lay about as low at a charge of −1. The hybrid may not have been run with that spin, so such a charge may be more stable than it seems here.", "In the study in r²SCAN, the last electron at a charge of −1 is bound hardly more deeply, if at all, than one that traps itself in the perfect crystal, which gains 0.51 eV with its self-interaction avoided. So it may belong or pass to the host, and that charge may not be stable. In such a compound of Nb, HSE06's gap may be too wide as well as too narrow, and the levels' depths err with it.", "The remaining notes are on the crystal's structure and ground state.", "The crystal lies 14 meV per atom above another structure of this formula, one from the Materials Project in space group P2/c."], "on_the_method": {"known_error": "Twenty donors' levels were 0.13 eV from measured ones on average, but the eight deeper than 0.1 eV were 0.3 off and the worst 1.2."}}, "run_times": {"this_property": ["Our DFT code, r²SCAN single point (12 atoms, 72 k-points): 8 s on 4 vCPUs (AMD EPYC).", "Our DFT code, HSE06 single point with band energies (12 atoms, 36 k-points, bands at 2 k-points): 35 s on 16 vCPUs (AMD EPYC).", "Our DFT code, r²SCAN single point with band energies (12 atoms, 128 k-points, bands at 4 k-points): 10 s on 4 vCPUs (AMD EPYC).", "Our DFT code, r²SCAN DFPT Γ-point phonons, permittivity and Born charges with their ground state (12 atoms, 72 k-points, further k-points of its own for the field's response): 21 s on 16 vCPUs (AMD EPYC).", "pydefect, finite-size charge corrections, 25 runs: 2 to 3 s each on 4 vCPUs (AMD EPYC), summing to 56 s.", "Its runs, timed or not, include those on the perfect crystal, and the semilocal search for the defect's structures."]}}